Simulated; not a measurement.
{"formula": "Ba2AuN", "space_group": "R-3m", "property": "lattice thermal conductivity", "of": {"temperature_K": 300}, "method": {"name": "the phonons' Boltzmann equation by relaxation times, with three-phonon and isotope scattering, and wave-like tunnelling between branches, on forces from r²SCAN+rVV10", "program": "The DFT code and phono3py 4.13, with our own scripts for the force constants", "known_error": "In our tests near 300 K, some in PBEsol, crystals that were too anharmonic for this method or had imaginary modes came out at 0.3 to 4 times the measured value."}, "notes": ["The crystal is taken as perfectly ordered, and any mixing of its elements on one kind of site, as in a solid solution, would usually lower the conductivity, and greatly if their masses differ widely.", "Wavevectors q are in the reciprocal axes of the conventional cell.", "The values leave out spin–orbit coupling."], "caution": "Some of these results are doubtful; see the notes after them.", "values": {"conductivity_W_per_m_K": null}, "structure": {"cell": {"a": 4.027, "c": 23.524}, "sites": [["Ba", "6c", 0, 0, 0.23], ["Au", "3a", 0, 0, 0], ["N", "3b", 0, 0, 0.5]], "relaxed_in": "r²SCAN+rVV10", "starting_structure": "a calculated one from the Alexandria database"}, "ground_state": {"method": "r²SCAN+rVV10", "program": "dft", "energy_above_hull_meV_per_atom": 39, "magnetic_order": "none"}, "notes_on_the_results": {"notes": ["The conductivity isn't settled, since the fitted force constants give imaginary phonons, among them one of 4i cm⁻¹ at q = (1/3, 0, 13/12) (in the Brillouin zone of R-3m), with 74% of its kinetic energy on Au and 25% on Ba, which may be the fit's error or a real instability.", "With the imaginary modes simply left out, phono3py gives 0.66 W/(m K) at 300 K, as a mean over directions, with principal values from 0.58 to 0.70. That is by relaxation times and tunnelling, and without four-phonon scattering. It may be far off, and counts as no value. In our test in DFT, five real crystals with modes of up to 110i cm⁻¹ came out at 0.3 to 1.9 times their measured conductivities.", "A separate calculation of its harmonic spectrum, by frozen waves, found no imaginary mode at its own wavevectors.", "The remaining notes are on the crystal's structure and ground state.", "At its size, the gap in r²SCAN+rVV10 is typically 20 to 40% too narrow, by our tests, and can be under half the real one."]}, "run_times": {"this_property": ["Drawing of randomly displaced supercells: 1 s on 4 vCPUs (AMD EPYC).", "r²SCAN+rVV10 single point, 46 runs: from 6 s (32 atoms, 2×2×2 k-mesh) to 20 s (32 atoms, 24 k-points) on 16 vCPUs (AMD EPYC), summing to 7.8 min.", "r²SCAN+rVV10 single point, 66 runs: from 10 s (16 atoms, 2×2×2 k-mesh) to 26 s (28 atoms, 8 k-points) on 4 vCPUs (AMD EPYC), summing to 20 min.", "r²SCAN DFPT permittivity and Born charges with their ground state (4 atoms, 392 k-points, 2,646-point k-mesh for the density and further k-points of its own for the field's response): 24 s on 16 vCPUs (AMD EPYC).", "phono3py, harmonic phonons, after a fit of force constants to given forces (4 atoms, 3,969 q-points): 9 s on 16 vCPUs (AMD EPYC).", "phono3py, phonon Boltzmann transport by relaxation times with three-phonon scattering, after a fit of force constants to given forces (4 atoms, 3,969 q-points): 3.9 min on 16 vCPUs (AMD EPYC).", "Together these used 4.6 vCPU-hours."]}}